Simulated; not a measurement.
{"formula": "Rb2NiMnCl6", "space_group": "R-3m", "property": "relaxed structure and formation energy", "method": {"name": "r²SCAN+U+rVV10 (U = 2.4 eV on Ni and 1.7 eV on Mn)", "program": "dft", "known_error": "On oxides and halides with a U in our tests, it missed measured formation enthalpies by 0.03 eV per atom and volumes by 2% on average. Its competing phases and elements may have used any of our builds. Put on one zero, their energies agreed within 0.13 meV per atom in nine of ten, but about one magnetic run in fifty ended in another state."}, "notes": ["A learned potential took the relaxation's first steps, and DFT finished it. No distortion of lower symmetry was looked for, except any that an order of spins or orbitals brings, so the crystal may be unstable against one.", "The hull is built from a list of measured and predicted phases of these elements, in the same method. Most of those were relaxed by a learned potential and then loosely by DFT, which in a few left the potential's cell as it was.", "The energies of the metals with a U, and of O₂, F₂ and Cl₂, each have a shift that is fitted to measured formation enthalpies.", "A label such as Rb1 counts that element's sites, in the structure's order.", "The formation energy is relative to bcc Rb, Ni's fitted energy, Mn's fitted energy and Cl₂'s fitted energy.", "Our list of phases has no other structure of this formula, so none was compared.", "In our tests on five chlorides and bromides, the gap in r²SCAN with a U was up to 1.5 eV too narrow.", "r²SCAN+U+rVV10 can choose the wrong magnetic order, or give one to a crystal that really has none."], "values": {"formation_energy_eV_per_atom": -1.743, "energy_above_hull_meV_per_atom": 7, "band_gap_eV": 2.51, "gap_is_direct": false, "least_direct_gap_eV": 2.52, "density_g_per_cm3": 3.36, "volume_Å3_per_atom": 24.56, "magnetic_order": "ferrimagnetic", "kind_of_order_is_decided_in_this_method": true, "net_moment_μB_per_formula_unit": 3.0, "dimensions_of_bonding": 3, "is_polar": false, "nearest_neighbours_Å": {"Ni–Cl": 2.41, "Mn–Cl": 2.49, "Rb–Cl": 3.49}, "neighbours": {"Rb1 and Rb2": "12 Cl at 3.49 to 3.58 Å", "Ni1 and Ni2": "6 Cl at 2.41 to 2.42 Å [NiCl₆ octahedron]", "Mn": "6 Cl (3 at 2.49 and 3 at 2.52 Å) [MnCl₆ octahedron, angles 84 to 92°]", "Cl1 and Cl2": "1 Ni at 2.41 to 2.42 Å, 1 Mn at 2.49 to 2.52 Å (Ni–Cl–Mn 76 to 178°) and 4 Rb at 3.49 to 3.58 Å"}, "shortest_distances_of_other_pairs_Å": {"Ni–Mn": 3.04}, "lowest_mixture_of_other_formulas": [{"formula": "RbMnCl3", "space_group": "P6_3/mmc", "share_of_atoms": 0.5, "formation_energy_eV_per_atom": -1.933, "structure_is_from": "the Materials Project"}, {"formula": "RbNiCl3", "space_group": "P6_3/mmc", "share_of_atoms": 0.5, "formation_energy_eV_per_atom": -1.567, "structure_is_from": "the Materials Project"}], "energy_above_that_mixture_meV_per_atom": 7}, "structure": {"cell": {"a": 6.982, "c": 34.898}, "sites": [["Rb", "6c", 0, 0, 0.1257], ["Rb", "6c", 0, 0, 0.2912], ["Ni", "3a", 0, 0, 0], ["Ni", "3b", 0, 0, 0.5], ["Mn", "6c", 0, 0, 0.4129], ["Cl", "18h", 0.161, 0.839, 0.4589], ["Cl", "18h", 0.1624, 0.8376, 0.04]], "relaxed_in": "r²SCAN+U+rVV10 (U = 2.4 eV on Ni and 1.7 eV on Mn)", "before_relaxation": {"source": "a calculated one from the Alexandria database", "space_group": "R-3m", "cell": {"a": 7.083, "c": 35.121}, "sites": [["Rb", "6c", 0, 0, 0.1245], ["Rb", "6c", 0, 0, 0.2923], ["Ni", "3a", 0, 0, 0], ["Ni", "3b", 0, 0, 0.5], ["Mn", "6c", 0, 0, 0.412], ["Cl", "18h", 0.1569, 0.8431, 0.4585], ["Cl", "18h", 0.1637, 0.8363, 0.0403]]}}, "notes_on_the_results": {"notes": ["Through its 6 Cl, Ni1 shares corners with 6 Mn. Through its 6 Cl, Ni2 shares faces with 2 Mn. Through its 6 Cl, Mn shares a face with 1 Ni, and corners with 3 Ni. That count leaves out Rb.", "Occupations of the d shells' natural orbitals, out of 1 for each spin, with U = 1.7 eV on Mn and 2.4 eV on Ni: Ni1, majority 1.00 × 3, 0.99 × 2 and minority 1.00 × 3, 0.18 × 2; Ni2, majority 1.00 × 5 and minority 1.00 × 3, 0.18 × 2; Mn, majority 1.00 × 3, 0.99 × 2 and minority 0.10 × 2, 0.03 × 3.", "The band gap is indirect, from the zone-boundary point k = (0.5, 0, 0.5) to the zone-boundary point k = (0, 0.5, 1). At their nearest, the two edges' k-points lie 0.27 Å⁻¹ apart. Both edges of the gap belong to the majority spin. The least direct gap within one spin lies at the zone-boundary point k = (0.5, 0, 0.5). Here k is in the reciprocal axes of the conventional cell."]}, "run_times": {"relaxation_and_ground_state": ["The learned potential PET-OMat, first guess at the structure, which DFT may not use (20 atoms): 6 s on 4 vCPUs (AMD EPYC).", "r²SCAN+U+rVV10 single point, 8 runs (20 atoms, spin-polarised): from 15 s (16 k-points, light settings) to 40 s (25 k-points) on 4 vCPUs (Intel Xeon), summing to 3.4 min.", "r²SCAN+U+rVV10 single point, 9 runs (spin-polarised): from 6 s (40 atoms, 8 k-points, light settings) to 37 s (20 atoms, 98 k-points) on 16 vCPUs, summing to 2.1 min.", "r²SCAN+U+rVV10 relaxation, 3 runs (spin-polarised): from 7 s (20 atoms, 25 k-points, 5 steps) to 22 s (20 atoms, 25 k-points, 4 steps) on 16 vCPUs, summing to 40 s.", "r²SCAN+U+rVV10 single point with band energies, 2 runs (20 atoms, 98 k-points, spin-polarised): 11 s (bands at 28 k-points) and 25 s (bands at 23 k-points) on 16 vCPUs.", "Together these used 68 vCPU-minutes."]}}